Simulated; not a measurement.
{"formula": "Ba4SrHf5O15", "space_group": "R-3m", "property": "band gap", "method": {"name": "HSE06, without phonons or spin–orbit coupling, but for the values that name the coupling", "program": "dft"}, "notes": ["Whether the gap is direct is left open, since the calculated cell is nearly 5 copies of a smaller one, whose bands it folds together.", "The change that spin–orbit coupling makes to the gap is from HSE06 made self-consistent with it."], "structure": {"cell": {"a": 5.892, "c": 36.061}, "sites": [["Ba", "6c", 0, 0, 0.1999], ["Ba", "6c", 0, 0, 0.3996], ["Sr", "3a", 0, 0, 0], ["Hf", "3b", 0, 0, 0.5], ["Hf", "6c", 0, 0, 0.0995], ["Hf", "6c", 0, 0, 0.3003], ["O", "9e", 0.5, 0, 0], ["O", "18h", 0.1654, 0.8346, 0.9341], ["O", "18h", 0.1666, 0.8334, 0.1332]], "relaxed_in": "r²SCAN", "starting_structure": "a calculated one from the Materials Project"}, "values": {"band_gap_eV": 5.21, "gap_type": null, "least_direct_gap_eV": null, "band_gap_with_spin_orbit_eV": 5.13}, "ground_state": {"method": "r²SCAN", "program": "dft", "energy_above_hull_meV_per_atom": 9, "band_gap_eV": 4.22, "band_gap_with_spin_orbit_eV": 4.13, "magnetic_order": "none"}, "notes_on_the_results": {"on_the_method": {"known_error": "In our tests on crystals other than halides to which it gave 4 to 6 eV, HSE06 missed 14 measured band gaps by 0.4 eV on average, nearly always too narrow, and 28 edges of absorption by as much, either way."}}, "run_times": {"this_property": ["HSE06 single point with band energies, 2 runs (25 atoms, 16 k-points): 21 s (bands at 2 k-points) and 27 s (bands at 3 k-points) on 16 vCPUs (AMD EPYC).", "HSE06+SOC single point with band energies (25 atoms, 16 k-points, bands at 2 k-points): 1.8 min on 32 vCPUs (AMD EPYC).", "Together these used 71 vCPU-minutes."]}}